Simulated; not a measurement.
{"formula": "Ba5Y8Zn4O21", "space_group": "I4/m", "property": "band gap", "method": {"name": "HSE06, without phonons or spin–orbit coupling, but for the values that name the coupling", "program": "dft", "known_error": "In our tests on crystals other than halides to which it gave 4 to 6 eV, HSE06 missed 14 measured band gaps by 0.4 eV on average, nearly always too narrow, and 28 edges of absorption by as much, either way."}, "notes": ["Coordinates of k are in the reciprocal axes of the conventional cell."], "structure": {"cell": {"a": 13.761, "c": 5.707}, "sites": [["Ba", "2a", 0, 0, 0], ["Ba", "8h", 0.1391, 0.4652, 0], ["Y", "8h", 0.1674, 0.7523, 0], ["Y", "8h", 0.3573, 0.5883, 0], ["Zn", "8h", 0.0408, 0.2511, 0], ["O", "2b", 0, 0, 0.5], ["O", "8h", 0.0367, 0.6283, 0], ["O", "16i", 0.0475, 0.8219, 0.2489], ["O", "16i", 0.1474, 0.2584, 0.2468]], "relaxed_in": "r²SCAN", "starting_structure": "a calculated one from the Materials Project"}, "values": {"band_gap_eV": 4.9, "gap_type": "indirect", "valence_top_at": "zone-boundary point k = (1, 0, 0)", "conduction_bottom_at": "zone-boundary point k = (0.5, 0.5, 0)", "least_direct_gap_eV": 4.96, "least_direct_gap_at": "zone-boundary point k = (0.5, 0.5, 0)", "band_gap_with_spin_orbit_eV": 4.9}, "ground_state": {"method": "r²SCAN", "program": "dft", "energy_above_hull_meV_per_atom": 0, "band_gap_eV": 3.86, "magnetic_order": "none"}, "notes_on_the_results": {"notes": ["Spin–orbit coupling doesn't change the gap in r²SCAN on this structure, and so is taken not to change HSE06's."]}, "run_times": {"this_property": ["HSE06 single point with band energies (38 atoms, 24 k-points, bands at 1 k-point): 40 s on 16 vCPUs (AMD EPYC).", "r²SCAN+SOC single point with band energies (38 atoms, 24 k-points, with a search for the band edges over many further k-points): 58 s on 16 vCPUs (AMD EPYC).", "Together these used 26 vCPU-minutes.", "Of these, the runs added for a study of the band edges with spin–orbit coupling (methods run: r²SCAN+SOC) used 15 vCPU-minutes.", "A calculation may also rest on runs that weren't added for it."]}}